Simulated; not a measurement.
{"material": "amorphous Ge₂₂S₆₅Se₁₃", "nominal_atomic_percent": {"Ge": 22.0, "S": 65.0, "Se": 13.0}, "how_its_cells_were_made": "A learned potential (a NEP) cooled 6 melts of about 100 atoms (starting temperature 1200 K) at 0.7 K/ps, under 0.3 GPa, and another, PET-MAD, annealed them. VASP, in r²SCAN+rVV10 without spin, then relaxed each glass's atoms and volume at 0 K. The melts were cooled under a load, which was chosen to bring six trial glasses near their measured densities. So fast a quench leaves more disorder than a real glass has, and the composition may really crystallise or unmix.", "cells": 6, "density": {"method": "The volume that VASP's r²SCAN+rVV10 gave after the learned potential's quench.", "known_error": "It was about 4% under the measured density in 32 chalcogenide glasses and films.", "g_per_cm3": 2.73}, "thermal_conductivity": {"method": "Calculated by the harmonic theory of Allen and Feldman, in r²SCAN+rVV10 without spin, by our plane-wave PAW DFT code. That relaxed each cell's atoms again at its volume, to 0.003 eV/Å, and found its force constants by perturbation theory, at 300 eV and Γ. They were interpolated to 4×4×4 wavevectors, with the long-ranged forces of the Born charges. A mode's diffusivity sums its couplings to the others by the heat flux, and we gave that sum's delta function a Gaussian's standard deviation of 0.58 to 0.6 meV, which is four spacings of the lower half of the modes. The modes have Bose–Einstein statistics, and the structure is frozen at every temperature. Anharmonicity, the long free paths of sound waves, any electrons' heat and a film's interfaces are left out.", "known_error": "It usually reads low, and it failed its check on changes. For about 35 chalcogenide glasses and films at room temperature, it gave a median of about 0.75 of the measured value, and 0.6 to 1.15 for eight in ten. Most bulk selenides read about 0.7, as did Ge₂Sb₂Te₅, the best-measured film, while one laboratory's films and two Te-rich glasses mostly read high. It followed the changes among bulk Ge–Ga–Se glasses, but among like tellurides it did worse than assuming none. Other temperatures are unchecked, and many such glasses soften or crystallise below 600 K.", "numerical_tests": "In tests on about ten chalcogenide cells, another k-point moved the value at 300 K by up to 4%, and the recommended 500 eV by about 1% at most. Leaving out the Born charges' forces lowered it by 2 to 6%. VASP's force constants, with our own sum, gave 7% more in one cell. Twice the atoms moved GeSe₂'s by −1 ± 3%.", "cautions": ["Some of these results are doubtful; see the notes after them."], "at_300_k_w_per_m_k": 0.156, "its_standard_error_over_the_cells": 0.006, "by_cell_at_300_k_w_per_m_k": {"1": 0.139, "2": 0.174, "3": 0.161, "4": 0.16, "5": 0.16, "6": 0.141}, "thermal_diffusivity_at_300_k_mm2_per_s": 0.121, "by_temperature_w_per_m_k": {"100 K": 0.131, "150 K": 0.143, "200 K": 0.15, "250 K": 0.154, "300 K": 0.156, "400 K": 0.158, "500 K": 0.16, "600 K": 0.16}, "notes_on_the_results": {"cautions": ["In cell 5, some interpolated modes away from Γ are imaginary, and are left out."]}}, "minimum_thermal_conductivity": {"method": "Cahill and Pohl's formula, for comparison, with the speeds of sound from Voigt's averages of VASP's r²SCAN+rVV10 elastic constants. For those a learned potential proposed how the ions follow a strain.", "known_error": "It reads high. For about 35 chalcogenides, the value at 300 K was a median 1.3 times the measured one, and 1.1 to 2.1 for eight in ten. Such cells' Young's moduli average about 14% under the measured ones, so the speeds are probably a little low.", "longitudinal_and_transverse_speeds_km_per_s": [2.34, 1.27], "at_300_k_w_per_m_k": 0.29, "at_high_temperature_w_per_m_k": 0.29}, "thermodynamics": {"method": "Our harmonic sums over the same r²SCAN+rVV10 modes of our DFT code, at constant volume.", "known_error": "They weren't checked against measurements. They leave out anharmonicity, expansion, the glass transition and the configurational entropy.", "heat_capacity_j_per_g_k": {"100 K": 0.28, "150 K": 0.363, "200 K": 0.415, "250 K": 0.448, "300 K": 0.47, "400 K": 0.494, "500 K": 0.506, "600 K": 0.513}, "vibrational_entropy_at_300_k_j_per_k_and_mole_of_atoms": 32.9, "zero_point_energy_mev_per_atom": 40.8}, "vibrations": {"method": "Our sums over the same harmonic r²SCAN+rVV10 modes and Allen–Feldman diffusivities of our DFT code, with the cells pooled. A participation ratio is 1 where all atoms share a mode's energy equally.", "known_error": "They weren't checked against measurements. In four cells of various glasses, VASP's wavenumbers agreed within about 5 cm⁻¹ (root mean square). So small a cell describes the lowest band poorly, and overstates a localised mode's participation ratio.", "columns": ["per cent of the modes", "their mean diffusivity in mm²/s", "per cent of the conductivity at 300 K", "their mean participation ratio at Γ", "per cent of the infrared intensity at Γ, by the Born charges of every cell"], "by_wavenumber_per_cm": {"0 to 50": [11.4, 0.353, 37.4, 0.41, 0.1], "50 to 100": [16.2, 0.202, 30.1, 0.42, 0.8], "100 to 150": [15.1, 0.117, 15.9, 0.37, 3.3], "150 to 200": [11.6, 0.072, 7.3, 0.26, 5.3], "200 to 250": [5.8, 0.019, 0.9, 0.11, 2.6], "250 to 300": [3.8, 0.008, 0.2, 0.06, 5.1], "300 to 350": [7.4, 0.021, 1.2, 0.09, 17.8], "350 to 400": [15.2, 0.051, 5.5, 0.16, 50.3], "400 to 450": [8.4, 0.025, 1.4, 0.09, 13.0], "450 to 500": [4.1, 0.001, 0.0, 0.03, 1.4], "500 to 550": [0.8, 0.0, 0.0, 0.03, 0.2]}}, "dielectric_response": {"method": "Perturbation theory in r²SCAN+rVV10 by our DFT code, on one shifted k-point, with the ions' part from the harmonic modes at Γ. One soft mode can dominate that part in a cell, so these are medians over every cell.", "known_error": "These weren't checked against measurements, and defect levels in a quenched cell's gap can inflate them. In 99 chalcogenide cells the electronic constant was a median 6% above that of a method in VASP, and the static one 9%.", "electronic_dielectric_constant": 4.68, "static_dielectric_constant": 5.86, "mean_born_charges_e": {"Ge": 2.42, "S": -0.74, "Se": -0.37}}, "run_times": ["r²SCAN+rVV10 relaxation, perturbation theory with a field and Allen–Feldman sums in our DFT code, 6 runs (100 atoms): 544 to 682 s each on 16 vCPUs (AMD EPYC)."]}